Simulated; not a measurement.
{"formula": "Ca2CuP", "space_group": "P2_1/m", "property": "orbital make-up of the electronic states", "method": {"name": "r²SCAN, with Löwdin's projections of the states", "program": "our DFT code", "known_error": "In our tests on 61 crystals, our DFT code and VASP agreed within 0.05 eV on a centre and 1 point on a share nine times in ten, but another choice of orbitals often changes a share by 10 to 60% of itself, and typically moves a centre by 0.1 eV, or by 0.3 for an early metal's d and 0.7 for a metal's p."}, "notes": ["Our DFT code projects the states on free atoms' orbitals, made orthogonal by Löwdin's method, and our own script averages over energy, so counts and shares are approximate.", "A shell's centre is the mean energy of the middle 80% of its filled states, over all its element's atoms, and its marks are the means around their 10% and 90% points. Its count includes its share of the bonds, so a formally empty shell has one too.", "Energies are from the valence-band top, and states are counted down to −12 eV, or −17 for P 3p. A shell may have gaps between its marks, so its centre is a mean and needn't be a level. Weight in a distant band can pull a mark far out, and the centre too.", "The shares of the highest filled and the lowest empty state are means over any states that are degenerate with them. Those within 0.3 eV can differ, since a flatter band nearby can outweigh that state.", "The rest of the states lies in shells that aren't named, such as most elements' outer s, or in no orbital, as between the atoms. Most metals' empty p shells aren't projected on, so their neighbours' counts and shares take in part of that weight.", "The empty d shell of Ca is projected on for the shares, and not for the counts.", "The d shell of Ca is wide enough to take in part of the neighbours' states, so its weight in the filled states can be too high."], "caution": "The crystal's structure or ground state is in some doubt; see the notes after the results.", "structure": {"cell": {"a": 5.857, "b": 4.078, "c": 7.903, "beta": 109.89}, "sites": [["Ca", "2e", 0.2106, 0.25, 0.4188], ["Ca", "2e", 0.2224, 0.25, 0.9382], ["Cu", "2e", 0.6178, 0.25, 0.7753], ["P", "2e", 0.6465, 0.25, 0.2892]], "relaxed_in": "r²SCAN", "starting_structure": "a calculated one from the Alexandria database"}, "values": {"filled_shells": {"Cu 3d": {"electrons_per_atom": 9.8, "centre_eV": -3.02, "lower_mark_eV": -3.7, "upper_mark_eV": -2.2}, "P 3p": {"electrons_per_atom": 4.8, "centre_eV": -2.92, "lower_mark_eV": -4.7, "upper_mark_eV": -1.0}}, "shares_within_0.3_eV_of_the_valence_band_top_percent": {"Ca 3d": 48, "P 3p": 20, "Cu 3d": 4, "the rest": 28}, "shares_within_0.3_eV_of_the_conduction_band_bottom_percent": {"Ca 3d": 68, "P 3p": 4, "Cu 3d": 1, "the rest": 27}, "shares_of_the_highest_filled_state_percent": {"Ca 3d": 52, "P 3p": 18, "Cu 3d": 4, "the rest": 26}, "shares_of_the_lowest_empty_state_percent": {"Ca 3d": 70, "P 3p": 2, "Cu 3d": 1, "the rest": 28}}, "ground_state": {"method": "r²SCAN", "program": "our DFT code", "energy_above_hull_meV_per_atom": 106, "magnetic_order": "none"}, "notes_on_the_results": {"notes": ["The remaining notes are on the crystal's structure and ground state.", "In r²SCAN, a gap as narrow as this crystal's is often half the real one, or less."]}, "run_times": {"this_property": ["Our DFT code, r²SCAN single point with density of states, 2 runs (8 atoms, 168 k-points, 1,120-point k-mesh for the density of states): 31 to 41 s each on 16 vCPUs (Intel Xeon).", "Of these, the runs added for the analysis of the shells (methods run: r²SCAN) used 8.3 vCPU-minutes.", "Of these, the runs added for the analysis of the band edges (methods run: r²SCAN) used 11 vCPU-minutes.", "A calculation may also rest on runs that weren't added for it."]}}